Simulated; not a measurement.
{"fragment": "Al(CH3)Cl2", "formula": "AlCH3Cl2", "face": "Al₃Ta(110)", "about": "Part of a network of reactions for the thermal atomic layer deposition of Al3Ta on itself. The slab was cut from the crystal at rev-vdW-DF2's lattice (a = 3.846, c = 8.550 Å), and is 8.1 Å thick, with its lowest 57% of atoms held and Al outermost. In rev-vdW-DF2 it had the lowest surface energy of 23 endings of 9 low-index faces that aren't polar, each in its smallest cell, at chemical potentials midway between those of the film's equilibria with its two neighbouring solids. In rev-vdW-DF2's tests of this slab with Cl, CO and an adatom, a finer k-mesh than the energies' moved an energy of adsorption by up to 0.01 eV (0.7%), a wider cell (where the site was the same) by 0.01 eV (0.6%), and more held layers by 0.04 eV (2.3%), where the percentages are of those energies' mean size.", "method": "Plane-wave PAW DFT. rev-vdW-DF2 made the structures and vibrations, from starts that learned potentials proposed, and r²SCAN+rVV10, optB88-vdW and RPBE are single points on those structures. optB88-vdW is close kin to rev-vdW-DF2, so their agreement shows little, and RPBE has no dispersion, so it binds large fragments too weakly. A star marks what is adsorbed. Each fragment is alone in its cell on a clean face, where a film that grows is crowded and rough. Energies are electronic, with no zero-point energy unless they say so. The slab is Al66Ta18, with its lowest 48 atoms held, in a cell of 1.40 nm² by 25 Å, with a dipole correction. Its k-mesh is 2×2 shifted for structures and 3×3 for energies, which are extrapolated from a Gaussian smearing of 0.2 eV. Each energy had a search for lower electronic states. rev-vdW-DF2's also tested for a magnet, and the other methods have spin only where it found one. Free molecules and solids were relaxed in rev-vdW-DF2 too, in cells and meshes of their own, and each method has one cutoff for them and the slab. Atoms count as bonded within 1.22 times the sum of their covalent radii plus 0.1 Å, and hollows of different stacking aren't told apart. Wavenumbers are with the slab held still, so by the reduced mass the stretch of a bond to one of its atoms is too low, by up to about half where that atom is much the lighter.", "search": "The learned potential PET-MAD relaxed 112 starts, which were made by docking it at random sites. It then tried 64 changes to the lowest. Another learned potential relaxed 144 more starts. DFT relaxed 5 of the proposed structures.", "known_errors": ["Against 9 binding energies of H, O and small molecules on Ru, Rh and Ir, derived from measurements, the mean absolute error was 0.33 eV (29% of the mean size) in rev-vdW-DF2, 0.49 (43%) in r²SCAN+rVV10, 0.33 (29%) in optB88-vdW and 0.29 (25%) in RPBE. In rev-vdW-DF2, all of them were too strong. RPBE's error is mostly that of NH₃ and two alkanes, which it binds too weakly or not at all. In rev-vdW-DF2, 7 differences between them of over 0.2 eV (0.61 on average) were 25% off, and 100% had the right sign. So rev-vdW-DF2 missed our pass mark (0.2 eV and 25%, with differences under 50% off and 85% right in sign). Trends between faces are barely tested. No measured case had a halogen, a precursor or a large ligand, or was on Mo or a compound.", "In all 26 whole reactions that were checked against tabulated enthalpies (of metal halides, carbonyls and RuO₄), all four methods put the way from the gaseous precursor to the film too far uphill, by a mean 1.6 to 1.9 eV a molecule (47% to 57% of the mean size). Their spread doesn't show this error, and how it's shared among the steps is unknown.", "A random 75 early fragments were searched again, about three times as hard and from another seed. In rev-vdW-DF2 that found a state over 0.1 eV lower (3% of a mean formation energy) in 6 of them, by at most 0.8 eV. The larger ones among them had had about 50 to 65 starts on PET-MAD, where later ones have 112."], "adsorption_energy_eV": {"reaction": "Al(CH3)Cl2(g) → Al(CH3)Cl2*", "rev-vdW-DF2": -2.01, "r²SCAN+rVV10": -2.15, "optB88-vdW": -2.0, "RPBE": -1.15, "range": "1.00 eV, 55% of their mean size (0.15 eV without RPBE)", "signs": "agree"}, "formation_energy_eV": {"reaction": "Al(solid) + CH4(g) + 2 HCl(g) → Al(CH3)Cl2* + 1.5 H2(g)", "rev-vdW-DF2": -3.54, "r²SCAN+rVV10": -3.69, "optB88-vdW": -3.78, "RPBE": -2.58, "range": "1.20 eV, 35% of their mean size (0.24 eV without RPBE)", "signs": "agree"}, "desorption": {"about": "Whole, by detailed balance with an ideal gas, assuming that every collision sticks with no barrier, on 15 sites a nm². It may react sooner. The adsorbate's atoms vibrate harmonically on a rigid slab, with imaginary modes and those under 50 cm⁻¹ raised to that, which understates the entropy of what is loosely bound.", "°C": [200, 300, 400], "rev-vdW-DF2_zero_point_change_on_adsorbing_eV": 0.0, "free_energy_of_adsorption_at_10_Pa_eV": {"rev-vdW-DF2": [-0.7, -0.44, -0.18], "r²SCAN+rVV10": [-0.84, -0.57, -0.31], "optB88-vdW": [-0.69, -0.43, -0.17], "RPBE": [0.16, 0.42, 0.68]}, "log10_rate_constant_per_s": {"rev-vdW-DF2": [-3.6, 0.0, 2.5], "r²SCAN+rVV10": [-5.0, -1.2, 1.4], "optB88-vdW": [-3.4, 0.1, 2.6], "RPBE": [5.5, 7.5, 8.9], "range": [10.5, 8.7, 7.5], "range_without_RPBE": [1.6, 1.3, 1.2]}}, "in_rev-vdW-DF2": {"bonded": "Al to 4 Al and 1 Ta; Cl to 1 Al (×2)", "bonds_to_the_slab_Å": {"Al1–Ta(s)": [2.8], "Al1–Al(s)": [3.01, 3.01, 3.03, 3.03], "Cl6–Al(s)": [2.36], "Cl7–Al(s)": [2.36]}, "own_bonds_Å": {"Al1–C2": 1.97, "C2–H3": 1.1, "C2–H4": 1.1, "C2–H5": 1.1, "Al1–Cl6": 2.39, "Al1–Cl7": 2.39}, "bader_charge_e": -0.89, "bader_charges_e": {"Al1": 1.59, "C2": -0.7, "H3": -0.02, "H4": -0.02, "H5": 0.01, "Cl6": -0.87, "Cl7": -0.87}, "work_function_eV": {"clean": 4.01, "with_it": 4.35}, "d_band_centre_of_the_bonded_atoms_when_clean_eV": 0.47, "largest_move_of_a_slab_atom_Å": 0.12, "wavenumbers_cm-1": "29 59 63 90 119 137 157 171 184 215 287 289 606 641 646 1176 1387 1389 2917 2988 2998", "poses_and_their_eV_above_it_on_the_structures_mesh": [["Al to 4 Al and 1 Ta; Cl to 1 Al (×2)", 0.0], ["Al to 4 Al and 1 Ta; Cl to 1 Al (×2)", 0.15]], "structure_Å": "Al1 0.00 0.00 1.59; C2 -1.46 -0.02 2.92; H3 -2.14 0.84 2.81; H4 -2.06 -0.94 2.86; H5 -1.03 0.03 3.94; Cl6 1.35 1.78 2.43; Cl7 1.36 -1.77 2.43; Ta(s) 0.06 0.00 -1.21; Al(s) 1.47 -2.16 0.11; Al(s) -1.32 2.16 -0.07; Al(s) -1.33 -2.15 -0.07; Al(s) 1.47 2.17 0.11"}, "run_times": ["a search for a fragment's poses with the learned potential PET-MAD (91 atoms): 464 s on 16 vCPUs (Intel Xeon).", "relaxations with a learned potential, and not DFT (91 atoms): 22 s on one shared H100.", "rev-vdW-DF2 relaxation of a slab, 6 runs (84 to 91 atoms): 35 to 594 s each on 16 vCPUs (AMD EPYC, Intel Xeon).", "rev-vdW-DF2 single point on a slab, with a search for lower electronic states, 3 runs (84 to 91 atoms): 18 to 250 s each on 16 vCPUs (AMD EPYC).", "r²SCAN+rVV10 single point on a slab, with a search for lower electronic states, 2 runs (84 to 91 atoms): 126 to 150 s each on 16 vCPUs (AMD EPYC).", "optB88-vdW single point on a slab, with a search for lower electronic states, 2 runs (84 to 91 atoms): 29 to 52 s each on 16 vCPUs (AMD EPYC).", "RPBE single point on a slab, with a search for lower electronic states, 2 runs (84 to 91 atoms): 28 to 143 s each on 16 vCPUs (AMD EPYC, Intel Xeon).", "rev-vdW-DF2 force constants of an adsorbate by finite differences in the DFT code, 2 runs (91 atoms): 361 to 552 s each on 16 vCPUs (AMD EPYC, Intel Xeon)."]}